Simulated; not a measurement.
{"formula": "Li2Ag2MgF6", "space_group": "C2/m", "property": "relaxed structure and formation energy", "method": {"name": "r²SCAN", "program": "dft", "known_error": "On oxides and halides in our tests, it missed measured formation enthalpies by 0.07 eV per atom and volumes by 1% on average. Its competing phases and elements may have used any of our builds. Put on one zero, their energies agreed within 0.13 meV per atom in nine of ten, but about one magnetic run in fifty ended in another state."}, "notes": ["A learned potential took the relaxation's first steps, and DFT finished it. No distortion of lower symmetry was looked for, except any that an order of spins or orbitals brings, so the crystal may be unstable against one.", "The hull is built from a list of measured and predicted phases of these elements, in the same method. Most of those were relaxed by a learned potential and then loosely by DFT, which in a few left the potential's cell as it was.", "In our tests the cohesive energies of 22 transition metals missed by 0.4 eV per atom on average, and a compound carries its elements' errors in proportion.", "A label such as F1 counts that element's sites, in the structure's order.", "The formation energy is relative to bcc Li, fcc Ag, hcp Mg and F₂ molecules.", "Our list of phases has no other structure of this formula, so none was compared.", "r²SCAN puts Cu's and Ag's filled d levels too high, so such a compound's gap is typically 1 to 2 eV too narrow, and can close."], "values": {"formation_energy_eV_per_atom": -2.585, "energy_above_hull_meV_per_atom": 41, "cohesive_energy_eV_per_atom": 4.03, "band_gap_eV": 2.67, "gap_is_direct": false, "least_direct_gap_eV": 2.8, "density_g_per_cm3": 4.71, "volume_Å3_per_atom": 11.8, "magnetic_order": "none", "dimensions_of_bonding": 3, "is_polar": false, "nearest_neighbours_Å": {"Mg–F": 1.97, "Li–F": 2.0, "Ag–F": 2.41}, "neighbours": {"Li": "6 F (2 at 2.00, 2 at 2.01 and 2 at 2.06 Å) [LiF₆ octahedron, angles 84 to 97°]", "Ag": "6 F (2 at 2.41, 2 at 2.47 and 2 at 2.56 Å) and 3 Ag (2 at 2.90 and 1 at 3.05 Å)", "Mg": "6 F (2 at 1.97 and 4 at 1.98 Å) [MgF₆ octahedron, angles 85 to 95°]", "F1": "1 Mg at 1.97 Å, 2 Li at 2.01 Å and 2 Ag at 2.47 Å", "F2": "1 Mg at 1.98 Å, 2 Li at 2.00 and 2.06 Å and 2 Ag at 2.41 and 2.56 Å"}, "shortest_distances_of_other_pairs_Å": {"Li–Li": 2.89, "Li–Mg": 2.94, "Li–Ag": 3.28, "Ag–Mg": 3.41}, "lowest_mixture_of_other_formulas": [{"formula": "AgMgF3", "space_group": "R-3c", "share_of_atoms": 0.455, "formation_energy_eV_per_atom": -2.775, "structure_is_from": "the Materials Project"}, {"formula": "LiF", "space_group": "Fm-3m", "share_of_atoms": 0.364, "formation_energy_eV_per_atom": -3.171, "structure_is_from": "the Materials Project"}, {"formula": "AgF", "space_group": "P6_3/mmc", "share_of_atoms": 0.182, "formation_energy_eV_per_atom": -1.159, "structure_is_from": "our own calculations"}], "energy_above_that_mixture_meV_per_atom": 41}, "structure": {"cell": {"a": 5.143, "b": 8.777, "c": 6.088, "beta": 109.1}, "sites": [["Li", "4g", 0, 0.3353, 0], ["Ag", "4h", 0, 0.174, 0.5], ["Mg", "2a", 0, 0, 0], ["F", "4i", 0.2524, 0, 0.8163], ["F", "8j", 0.2289, 0.1664, 0.1853]], "relaxed_in": "r²SCAN", "before_relaxation": {"source": "a calculated one from the Alexandria database", "space_group": "C2/m", "cell": {"a": 5.288, "b": 8.982, "c": 6.218, "beta": 110.54}, "sites": [["Li", "4g", 0, 0.3348, 0], ["Ag", "4h", 0, 0.1767, 0.5], ["Mg", "2a", 0, 0, 0], ["F", "4i", 0.2448, 0, 0.8159], ["F", "8j", 0.2322, 0.1655, 0.1844]]}}, "notes_on_the_results": {"notes": ["Through its 6 F, Li shares edges with 3 Li, 4 Ag and 3 Mg, and corners with 4 Ag. Through its 6 F, Ag shares edges with 4 Li, 3 Ag and 2 Mg, and corners with 4 Li and 2 Mg. Through its 6 F, Mg shares edges with 6 Li and 4 Ag, and corners with 4 Ag.", "The AgF in the mixture lies 20 meV per atom below a measured form, which is in space group Fm-3m (COD 9008598).", "No moments survive from a start with parallel spins.", "The band gap is indirect, from the zone-boundary point k = (0, 1, 0) to Γ. The least direct gap lies at Γ. Here k is in the reciprocal axes of the conventional cell."]}, "run_times": {"relaxation_and_ground_state": ["The learned potential PET-MAD, first guess at the structure, which DFT may not use (11 atoms): 11 s on 4 vCPUs (AMD EPYC).", "r²SCAN single point, 2 runs (11 atoms): 13 s (84 k-points, spin-polarised) and 28 s (294 k-points) on 4 vCPUs (Intel Xeon).", "r²SCAN relaxation (11 atoms, 84 k-points, 5 steps): 16 s on 4 vCPUs (Intel Xeon).", "r²SCAN single point with band energies (11 atoms, 84 k-points, bands at 151 k-points): 10 s on 16 vCPUs (Intel Xeon).", "r²SCAN single point with band energies (11 atoms, 84 k-points, bands at 10 k-points): 15 s on 4 vCPUs (Intel Xeon).", "Together these used 8.2 vCPU-minutes."]}}